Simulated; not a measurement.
{"material": "amorphous SiO₂/largely crystalline HfO₂ with an oxide layer of 50% Dy and 50% V", "family": "dipole layers between amorphous silica and largely crystalline hafnia", "design": {"dopant": "Dy", "codopant": "V", "share": 50}, "added_cations_1e14_per_cm2": {"Dy": 3.63, "V": 3.63}, "method": "Learned potentials made this structure. NEP89 quenched the two films, and PET-MAD relaxed them, and then, with every mass set to 25 u, melted the middle of the stack at 5000 K, held it at 3200 K for 4.5 ps, cooled it to 1400 K in 9 ps and then to 100 K, and relaxed it. r²SCAN in our DFT code at 500 eV (PAW, Γ point, dipole correction) then relaxed it for up to 12 steps, towards 0.12 eV/Å. Atoms tagged 0 stayed where the potentials put them, and those tagged 2 moved as one body. The undoped stacks' and crystalline oxides' values were calculated beforehand in our DFT code, with the same PAW files. A threshold shift is the vacuum step of a blank, which is the same stack with a layer of HfO₂, less this stack's. The learned potential is poor for open 4f shells, so it melted Y in place of Dy, and only the DFT relaxation tells the two apart. There Dy is trivalent, with its 4f electrons held in the core, so their levels are left out of the gap.", "check_against_measurements": "This method missed its check: for six elements, differences between mean shifts were 0.32 V off, where 0.25 was allowed and predicting no change gives 0.44. That supports a large change's direction, and not its size. The other quantities are unchecked. Measured with Dy alone, in other stacks: about −0.25 V from a 1 nm cap, of which an unknown share reached the interface (Van Elshocht et al., Journal of Vacuum Science and Technology B 27, 209, 2009). No measured shift was compared for V.", "limits": "There is no silicon channel, gate metal or fixed charge, and the layer was put at the interface by hand. The potentials have no explicit long-range electrostatics. PET-MAD's energies favour large dipoles more than r²SCAN's do, so it probably exaggerates differences between layers. The slab's free faces can set its gap. The melt's height is fixed by an assumed volume for each oxide, which the added thickness mostly repeats.", "note": "This is one small glass. Its step scatters from glass to glass by 0.6 to 1.2 V, depending on the layer, so only the mean of many is a prediction. A state's shares are as our DFT code divides it among the atoms, and another division would give other shares.", "caution": "Some of these results are doubtful; see the notes after them.", "zero_of_the_shifts": "The blank only adds HfO₂ to HfO₂, which should shift nothing, yet its vacuum step lies 0.26 ± 0.05 V from that of the stack with no layer, for an unknown cause. So the zero of these shifts is unsure by about that much, and those from the blank were mostly more negative than the measured ones.", "threshold_shift_of_all_cells_V": {"mean": -0.297, "standard_error": 0.083, "cells": 126, "mean_from_the_stack_with_no_layer": -0.037}, "r2SCAN": {"vacuum_step_hafnia_less_silica_eV": -2.189, "slab_gap_eV": 1.145, "highest_filled_state_shares": {"Si": 0.03, "O": 0.96, "Hf": 0.0, "Dy": 0.01, "V": 0.0}, "lowest_empty_state_shares": {"Si": 0.01, "O": 0.25, "Hf": 0.01, "Dy": 0.0, "V": 0.73}, "threshold_shift_V": 0.047, "largest_force_left_eV_per_angstrom": 0.068, "dopants": {"Dy": {"effective_coordination_number": 4.89, "oxygen_bond_angstrom": 2.249, "share_of_its_oxygens_on_Si": 0.72, "share_of_its_oxygens_on_Hf": 0.06}, "V": {"effective_coordination_number": 3.83, "oxygen_bond_angstrom": 1.742, "share_of_its_oxygens_on_Si": 0.44, "share_of_its_oxygens_on_Hf": 0.25}}, "Si_O_Si_bridges": 38, "oxygens_on_one_Si": 20, "O_O_bonds": 0}, "structure_from_the_learned_potentials": {"cell_angstrom": [10.5, 10.5, 30.0], "elements": "Si Si O O O Si O Si Si O O Si O O Si O O O O O O Si O O Si Si Si Si O O O Si O O O O Si O Si O O O O O Si O O O Si O O Si O Si O O Si O O O Si O Si O O O O O Si O Si O Hf O Hf O O O O O O O O O Hf Hf Hf Hf O O O O O O O Hf Hf Hf O O O O O Hf Hf O O O O Hf O Hf O O O Hf O Hf Hf O Hf O O Hf O O O O Hf Hf Hf O Hf O O O O O Hf O Hf O O O Dy O O Dy O V O O O O O O V V O O O O O O Dy O Dy V", "tags": "110100111011100001001011010000100110001000000011011111000101111100111011111111111121212121222112112221222221222212122122121212212121112121111222111111111111111111111111", "positions_angstrom": [[9.168, 5.894, 11.703], [5.763, 7.548, 9.666], [6.332, 1.3, 5.336], [3.913, 5.106, 18.581], [5.314, 8.679, 8.543], [4.929, 1.329, 6.189], [7.265, 4.934, 14.752], [9.542, 3.461, 9.955], [3.159, 0.918, 10.887], [9.841, 3.925, 7.063], [9.938, 4.787, 10.789], [0.568, 0.48, 14.908], [9.901, 6.127, 13.094], [1.359, 10.039, 5.582], [8.41, 9.022, 7.53], [3.289, 8.158, 5.762], [5.456, 6.79, 6.559], [9.143, 2.21, 10.824], [3.045, 9.826, 7.775], [9.927, 9.384, 7.101], [4.472, 6.648, 10.154], [8.284, 3.799, 7.524], [1.356, 2.85, 12.014], [9.126, 8.606, 17.46], [10.483, 0.13, 6.227], [7.948, 8.709, 16.388], [7.74, 1.018, 6.11], [6.879, 6.454, 7.253], [4.402, 2.863, 6.269], [0.426, 1.409, 7.098], [6.023, 3.482, 13.239], [3.821, 6.833, 6.542], [3.861, 0.31, 5.499], [7.372, 2.213, 15.375], [1.459, 1.679, 15.57], [8.003, 7.577, 6.925], [0.567, 2.962, 7.489], [3.082, 6.84, 8.02], [2.413, 3.691, 11.104], [7.867, 2.301, 7.096], [8.279, 9.181, 9.122], [9.19, 0.723, 5.356], [6.716, 6.516, 8.873], [3.444, 5.372, 5.915], [4.472, 10.071, 8.548], [1.948, 3.514, 6.914], [9.633, 1.878, 16.705], [4.247, 0.012, 10.074], [2.856, 9.693, 6.145], [9.026, 7.213, 10.779], [7.629, 5.363, 12.041], [3.438, 5.774, 9.22], [6.594, 8.25, 10.865], [8.583, 1.164, 15.703], [8.104, 3.951, 9.116], [0.556, 2.949, 9.107], [3.469, 4.04, 6.865], [1.783, 0.034, 10.892], [7.447, 10.14, 6.892], [6.443, 8.305, 17.074], [5.699, 6.931, 17.597], [3.657, 0.806, 12.447], [3.705, 5.652, 13.212], [3.207, 2.461, 10.341], [3.98, 4.497, 8.37], [5.157, 0.792, 7.723], [2.331, 5.052, 10.189], [8.878, 9.7, 11.616], [6.65, 5.047, 13.254], [7.414, 4.981, 6.828], [8.223, 8.619, 10.661], [8.23, 7.728, 15.182], [7.503, 6.553, 20.612], [2.188, 3.94, 16.991], [7.613, 1.396, 20.476], [4.591, 6.447, 16.462], [7.574, 2.999, 18.939], [5.174, 3.882, 16.587], [9.382, 7.811, 21.061], [0.587, 7.884, 19.21], [2.464, 5.374, 20.748], [9.319, 0.19, 20.792], [2.366, 9.608, 24.656], [5.74, 7.94, 21.071], [2.364, 2.923, 23.13], [2.34, 3.885, 19.293], [5.863, 8.172, 23.136], [9.365, 9.142, 19.345], [4.114, 6.769, 22.65], [5.877, 2.712, 20.907], [9.365, 9.604, 24.661], [7.614, 9.291, 22.843], [2.363, 1.547, 24.603], [9.081, 5.375, 20.287], [0.465, 3.909, 14.839], [4.116, 0.258, 24.228], [2.217, 9.245, 19.301], [9.511, 3.814, 19.072], [2.364, 6.798, 24.606], [0.614, 9.291, 22.84], [0.617, 6.77, 22.649], [5.898, 0.206, 20.884], [0.614, 4.041, 22.838], [5.864, 2.924, 23.13], [7.615, 0.257, 24.229], [2.362, 4.356, 24.657], [7.612, 6.771, 22.65], [5.799, 5.321, 20.607], [4.113, 1.52, 22.646], [7.615, 5.507, 24.229], [0.617, 1.519, 22.645], [9.364, 2.923, 23.13], [0.681, 5.067, 19.095], [5.866, 4.352, 24.659], [7.558, 0.026, 18.969], [4.114, 5.507, 24.231], [7.616, 1.519, 22.646], [5.735, 3.913, 19.118], [0.615, 5.507, 24.228], [9.365, 6.794, 24.603], [0.575, 1.258, 20.514], [4.115, 4.042, 22.842], [2.321, 0.191, 20.802], [9.364, 8.173, 23.134], [2.829, 8.82, 14.786], [4.117, 9.294, 22.839], [9.364, 1.543, 24.599], [0.667, 2.588, 18.915], [2.365, 8.174, 23.133], [4.103, 1.232, 20.54], [0.615, 0.258, 24.226], [2.541, 7.926, 20.878], [4.11, 6.532, 20.52], [9.398, 2.71, 20.885], [5.864, 9.601, 24.664], [4.122, 10.181, 19.11], [9.365, 4.354, 24.657], [2.339, 2.684, 20.97], [5.965, 9.31, 19.43], [9.821, 4.366, 17.031], [0.558, 6.466, 20.528], [5.865, 1.542, 24.598], [7.615, 4.042, 22.84], [5.862, 6.793, 24.605], [10.295, 0.765, 11.75], [2.538, 8.545, 17.43], [3.416, 4.91, 14.76], [9.434, 5.989, 15.124], [0.576, 10.373, 18.984], [1.704, 8.396, 15.968], [4.783, 7.564, 18.817], [7.575, 8.014, 19.376], [4.701, 2.099, 14.875], [2.917, 6.947, 12.781], [3.372, 4.245, 12.383], [6.606, 5.7, 18.154], [0.498, 3.282, 16.322], [5.995, 3.108, 14.95], [7.8, 10.308, 16.027], [0.983, 6.908, 15.74], [9.56, 0.937, 14.378], [4.114, 2.615, 19.032], [0.458, 9.668, 15.814], [5.302, 5.952, 13.176], [2.699, 2.32, 13.75], [1.295, 0.229, 13.488], [2.724, 9.128, 12.685], [3.788, 4.893, 16.51]]}, "structure_after_r2SCAN": {"cell_angstrom": [10.5, 10.5, 30.0], "elements": "Si Si O O O Si O Si Si O O Si O O Si O O O O O O Si O O Si Si Si Si O O O Si O O O O Si O Si O O O O O Si O O O Si O O Si O Si O O Si O O O Si O Si O O O O O Si O Si O Hf O Hf O O O O O O O O O Hf Hf Hf Hf O O O O O O O Hf Hf Hf O O O O O Hf Hf O O O O Hf O Hf O O O Hf O Hf Hf O Hf O O Hf O O O O Hf Hf Hf O Hf O O O O O Hf O Hf O O O Dy O O Dy O V O O O O O O V V O O O O O O Dy O Dy V", "tags": "110100111011100001001011010000100110001000000011011111000101111100111011111111111121212121222112112221222221222212122122121212212121112121111222111111111111111111111111", "positions_angstrom": [[9.135, 5.926, 11.698], [5.778, 7.557, 9.668], [6.332, 1.3, 5.336], [3.837, 5.489, 18.508], [5.314, 8.679, 8.543], [4.929, 1.329, 6.189], [7.189, 5.187, 14.742], [9.543, 3.481, 9.956], [3.207, 0.965, 10.921], [9.841, 3.925, 7.063], [9.917, 4.81, 10.804], [0.614, 0.755, 14.961], [9.809, 6.174, 13.118], [1.359, 10.039, 5.582], [8.41, 9.022, 7.53], [3.289, 8.158, 5.762], [5.456, 6.79, 6.559], [9.163, 2.241, 10.851], [3.045, 9.826, 7.775], [9.927, 9.384, 7.101], [4.49, 6.648, 10.152], [8.284, 3.799, 7.524], [1.371, 2.929, 12.073], [9.035, 9.084, 17.509], [10.483, 0.13, 6.227], [7.906, 9.027, 16.384], [7.74, 1.018, 6.11], [6.879, 6.454, 7.253], [4.402, 2.863, 6.269], [0.426, 1.409, 7.098], [5.943, 3.67, 13.296], [3.821, 6.833, 6.542], [3.861, 0.31, 5.499], [7.466, 2.54, 15.343], [1.51, 1.981, 15.559], [8.003, 7.577, 6.925], [0.567, 2.962, 7.489], [3.082, 6.84, 8.02], [2.42, 3.764, 11.156], [7.867, 2.301, 7.096], [8.279, 9.181, 9.122], [9.19, 0.723, 5.356], [6.716, 6.516, 8.873], [3.444, 5.372, 5.915], [4.472, 10.071, 8.548], [1.948, 3.514, 6.914], [9.688, 2.066, 16.622], [4.231, 0.036, 10.068], [2.856, 9.693, 6.145], [9.038, 7.248, 10.778], [7.58, 5.417, 12.005], [3.452, 5.784, 9.215], [6.609, 8.268, 10.867], [8.611, 1.409, 15.607], [8.104, 3.951, 9.116], [0.556, 2.949, 9.107], [3.469, 4.04, 6.865], [1.806, 0.12, 10.997], [7.447, 10.14, 6.892], [6.39, 8.675, 17.054], [5.633, 7.334, 17.616], [3.754, 0.839, 12.474], [3.662, 5.809, 13.22], [3.249, 2.527, 10.44], [3.98, 4.497, 8.37], [5.157, 0.792, 7.723], [2.337, 5.09, 10.202], [8.905, 9.735, 11.618], [6.592, 5.225, 13.235], [7.414, 4.981, 6.828], [8.234, 8.654, 10.664], [8.228, 7.951, 15.276], [7.406, 7.052, 20.665], [2.13, 4.279, 17.033], [7.518, 1.879, 20.524], [4.565, 6.782, 16.475], [7.492, 3.461, 19.006], [5.167, 4.194, 16.632], [9.275, 8.314, 21.107], [0.476, 8.366, 19.267], [2.402, 5.87, 20.722], [9.217, 0.683, 20.83], [2.27, 10.116, 24.706], [5.646, 8.448, 21.116], [2.267, 3.432, 23.18], [2.24, 4.347, 19.3], [5.767, 8.681, 23.186], [9.263, 9.636, 19.38], [4.018, 7.278, 22.7], [5.79, 3.203, 20.972], [9.269, 10.113, 24.71], [7.517, 9.8, 22.893], [2.267, 2.056, 24.653], [8.988, 5.883, 20.346], [0.391, 4.174, 14.911], [4.02, 0.767, 24.278], [2.113, 9.721, 19.336], [9.425, 4.303, 19.142], [2.268, 7.307, 24.655], [0.518, 9.8, 22.89], [0.521, 7.279, 22.699], [5.806, 0.689, 20.917], [0.518, 4.55, 22.887], [5.768, 3.433, 23.18], [7.519, 0.766, 24.279], [2.265, 4.865, 24.707], [7.516, 7.28, 22.7], [5.688, 5.82, 20.643], [4.017, 2.029, 22.696], [7.518, 6.016, 24.279], [0.52, 2.028, 22.694], [9.268, 3.432, 23.18], [0.578, 5.547, 19.128], [5.769, 4.861, 24.709], [7.448, 0.514, 19.001], [4.017, 6.016, 24.281], [7.519, 2.028, 22.696], [5.66, 4.364, 19.18], [0.519, 6.016, 24.278], [9.268, 7.303, 24.653], [0.488, 1.742, 20.569], [4.018, 4.55, 22.892], [2.226, 0.669, 20.858], [9.268, 8.682, 23.184], [2.74, 8.902, 14.864], [4.021, 9.803, 22.889], [9.268, 2.052, 24.649], [0.564, 3.046, 18.955], [2.269, 8.683, 23.183], [4.001, 1.699, 20.601], [0.519, 0.767, 24.276], [2.445, 8.427, 20.928], [4.027, 7.045, 20.591], [9.316, 3.208, 20.942], [5.767, 10.11, 24.714], [4.017, 10.643, 19.152], [9.269, 4.863, 24.707], [2.228, 3.178, 21.009], [5.865, 9.794, 19.459], [9.729, 4.603, 17.07], [0.458, 6.953, 20.571], [5.769, 2.05, 24.647], [7.519, 4.55, 22.89], [5.765, 7.302, 24.655], [10.298, 0.834, 11.839], [2.463, 8.824, 17.544], [3.412, 5.198, 14.812], [9.357, 6.168, 15.156], [0.492, 10.855, 19.033], [1.62, 8.615, 16.082], [4.737, 7.983, 18.845], [7.474, 8.493, 19.409], [4.761, 2.293, 15.018], [2.845, 7.079, 12.776], [3.344, 4.367, 12.452], [6.542, 6.121, 18.212], [0.462, 3.543, 16.377], [6.008, 3.356, 15.015], [7.763, 10.584, 15.872], [0.82, 7.161, 15.89], [9.623, 1.158, 14.307], [4.033, 3.07, 19.108], [0.472, 9.967, 15.899], [5.252, 6.133, 13.124], [2.812, 2.378, 13.738], [1.395, 0.415, 13.585], [2.726, 9.257, 12.753], [3.782, 5.203, 16.558]]}, "notes_on_the_results": {"known_limit": "Where our DFT code holds a lanthanide's 4f shell in the core, it uses pslibrary's PAW files with an added f projector. That projector was set by agreement with VASP, so a repeat in VASP isn't wholly independent. "}, "run_times": ["melt and quench of 2 cells with the learned potential PET-MAD, 64 runs (168 atoms): 2,543 to 5,725 s each on 4 vCPUs (AMD EPYC, Intel Xeon).", "r²SCAN relaxation in our DFT code, 128 runs (168 atoms): 115 to 1,198 s each on 16 vCPUs (AMD EPYC, Intel Xeon).", "HSE06 single point in our DFT code, 4 runs (168 atoms): 693 to 1,513 s each on 16 vCPUs (AMD EPYC, Intel Xeon)."]}